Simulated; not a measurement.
{"formula": "YPdZn", "space_group": "Cmcm", "property": "Bader charges", "method": {"name": "r²SCAN, with Bader's analysis of the density", "program": "our DFT code", "known_error": "In our tests on over 100 crystals, our DFT code's and VASP's mean charges of an element differed by 0.01 e in the median, and by about 0.3 e at most, in perchlorates, where our DFT code's match a calculation with all the electrons."}, "notes": ["A Bader charge is not an oxidation state: in a salt it's usually smaller, and in an alloy it also counts how the atoms share the space.", "Our own script averages the atoms' charges, and gives any maximum of the density on a bond between two like atoms of a non-metal or metalloid to those atoms.", "Electrons between the atoms, as in an electride, count as an atom's unless the density has a maximum there."], "caution": "The crystal's structure or ground state is in some doubt; see the notes after the results.", "values": {"mean_charges_e": {"Y": 1.65, "Pd": -1.43, "Zn": -0.21}, "mean_basin_volumes_Å3": {"Y": 16.0, "Pd": 24.6, "Zn": 17.6}}, "structure": {"cell": {"a": 4.334, "b": 9.831, "c": 5.464}, "sites": [["Y", "4c", 0, 0.294, 0.25], ["Pd", "4c", 0, 0.5875, 0.25], ["Zn", "4a", 0, 0, 0]], "relaxed_in": "r²SCAN", "starting_structure": "a guess, made by putting other elements into another crystal's structure, and relaxing or resizing it with learned potentials"}, "ground_state": {"method": "r²SCAN", "program": "our DFT code", "energy_above_hull_meV_per_atom": 20, "magnetic_order": "none"}, "notes_on_the_results": {"notes": ["The remaining notes are on the crystal's structure and ground state.", "The crystal lies 20 meV per atom above another structure of this formula, one from the Materials Project in space group Pnma."]}, "run_times": {"this_property": ["Our DFT code, r²SCAN single point with Bader charges (6 atoms, 756 k-points): 35 s on 4 vCPUs (Intel Xeon)."]}}